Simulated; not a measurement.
{"formula": "C14H12N2O3", "space_group": "Cc", "property": "orbital make-up of the electronic states", "method": {"name": "r²SCAN+rVV10, with Löwdin's projections of the states", "program": "our DFT code", "known_error": "In our tests on 61 crystals, our DFT code and VASP agreed within 0.05 eV on a centre and 1 point on a share nine times in ten, but another choice of orbitals often changes a share by 10 to 60% of itself, and typically moves a centre by 0.1 eV, or by 0.3 for an early metal's d and 0.7 for a metal's p."}, "notes": ["Our DFT code projects the states on free atoms' orbitals, made orthogonal by Löwdin's method, and our own script averages over energy, so counts and shares are approximate.", "A shell's centre is the mean energy of the middle 80% of its filled states, over all its element's atoms, and its marks are the means around their 10% and 90% points. Its count includes its share of the bonds, so a formally empty shell has one too.", "What a shell has below the lowest energy that is counted, as in the 2s bands of N, O and F, is left out, so its count can be short.", "Energies are from the valence-band top, and states are counted down to −12 eV. A shell may have gaps between its marks, so its centre is a mean and needn't be a level. Weight in a distant band can pull a mark far out, and the centre too.", "The shares of the highest filled and the lowest empty state are means over any states that are degenerate with them. Those within 0.3 eV can differ, since a flatter band nearby can outweigh that state.", "The rest of the states lies in shells that aren't named, such as most elements' outer s, or in no orbital, as between the atoms.", "The remaining notes are on the crystal's structure and ground state.", "In a crystal of molecules, the gap in r²SCAN+rVV10 was typically 35 to 45% narrower than by G₀W₀ in our tests."], "values": {"filled_shells": {"C 2p": {"electrons_per_atom": 2.7, "centre_eV": -5.15, "lower_mark_eV": -9.4, "upper_mark_eV": -1.1}, "H 1s": {"electrons_per_atom": 0.7, "centre_eV": -5.91, "lower_mark_eV": -9.8, "upper_mark_eV": -3.0}, "O 2p": {"electrons_per_atom": 4.4, "centre_eV": -4.88, "lower_mark_eV": -8.7, "upper_mark_eV": -1.3}, "N 2p": {"electrons_per_atom": 3.2, "centre_eV": -4.14, "lower_mark_eV": -8.3, "upper_mark_eV": -0.2}}, "shares_within_0.3_eV_of_the_valence_band_top_percent": {"C 2p": 40, "N 2p": 37, "O 2p": 11, "H 1s": 1, "the rest": 10}, "shares_within_0.3_eV_of_the_conduction_band_bottom_percent": {"C 2p": 51, "N 2p": 39, "O 2p": 7, "the rest": 3}, "shares_of_the_highest_filled_state_percent": {"C 2p": 69, "O 2p": 16, "N 2p": 12, "H 1s": 1, "the rest": 2}, "shares_of_the_lowest_empty_state_percent": {"C 2p": 49, "N 2p": 44, "O 2p": 5, "the rest": 2}}, "structure": {"cell": {"a": 10.306, "b": 13.18, "c": 8.329, "beta": 91.43}, "sites": [["C", "4a", 0, 0.0055, 0], ["C", "4a", 0.0145, 0.1952, 0.3954], ["C", "4a", 0.018, 0.2983, 0.3492], ["C", "4a", 0.0628, 0.1649, 0.5434], ["C", "4a", 0.0679, 0.3704, 0.4544], ["C", "4a", 0.1174, 0.238, 0.6503], ["C", "4a", 0.1178, 0.3411, 0.6051], ["C", "4a", 0.1679, 0.4161, 0.7154], ["C", "4a", 0.2747, 0.133, 0.1617], ["C", "4a", 0.2951, 0.2355, 0.1925], ["C", "4a", 0.3085, 0.0609, 0.2785], ["C", "4a", 0.349, 0.2662, 0.3389], ["C", "4a", 0.3634, 0.091, 0.4241], ["C", "4a", 0.3839, 0.1943, 0.4555], ["H", "4a", 0.0036, 0.0761, 0.0674], ["H", "4a", 0.0517, 0.0151, 0.8879], ["H", "4a", 0.0693, 0.4496, 0.4201], ["H", "4a", 0.1636, 0.4956, 0.6736], ["H", "4a", 0.1955, 0.27, 0.8475], ["H", "4a", 0.2324, 0.1092, 0.0474], ["H", "4a", 0.268, 0.2922, 0.1036], ["H", "4a", 0.2911, 0.019, 0.7556], ["H", "4a", 0.3644, 0.3458, 0.3652], ["H", "4a", 0.3891, 0.0361, 0.516], ["H", "4a", 0.3991, 0.4839, 0.9736], ["H", "4a", 0.4722, 0.3589, 0.8121], ["O", "4a", 0.0619, 0.0692, 0.6002], ["O", "4a", 0.165, 0.2072, 0.7915], ["O", "4a", 0.2128, 0.3961, 0.8511], ["N", "4a", 0.4338, 0.2327, 0.6023], ["N", "4a", 0.474, 0.1657, 0.6997]], "relaxed_in": "r²SCAN+rVV10", "starting_structure": "a measured one from the Crystallography Open Database"}, "ground_state": {"method": "r²SCAN+rVV10", "program": "our DFT code", "energy_above_hull_meV_per_atom": 283, "magnetic_order": "none"}, "notes_on_the_results": {"notes": ["The remaining notes are on the crystal's structure and ground state.", "Its volume ends 8% smaller than in the measured structure from which it began. The calculation leaves out thermal and zero-point expansion."]}, "run_times": {"this_property": ["Our DFT code, r²SCAN+rVV10 single point with density of states (62 atoms, 3×3×3 k-mesh, 7×7×7 k-mesh for the density of states): 3.0 min on 16 vCPUs (AMD EPYC)."]}}